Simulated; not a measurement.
{"property": "XPS core-level shifts at a defect", "host": "bulk hexagonal BN", "formula": "BN", "space_group": "P6_3/mmc", "defect": "C on a site of B next to O on a site of N", "symbol": "C_B–O_N(0)", "charge": 0, "series": ["Core-level shifts of O in bulk hexagonal BN", "Core-level shifts of C in bulk hexagonal BN", "Core-level shifts of the host's atoms around a guest on a site of B next to O on a site of N in bulk hexagonal BN"], "method": "Every value is calculated by DFT, and not measured, in the plane-wave PAW program VASP 6.6.1. The cell has 168 sites, on the measured lattice (Wyckoff, Crystal Structures, volume 1, 1963), with one mean-value k-point, a cutoff of 410 eV and the PAW files B_GW, C, N and O. The start is the lowest state of this charge in an earlier search of many sites, shapes and spins, in r²SCAN and HSE06. Its relaxation is in the meta-GGA r²SCAN, as a closed shell. That state's bonds, charges and core levels are used to choose at most three atoms, within 5.5 Å of the defect. On that structure, r²SCAN, the screened hybrid HSE06 and the GGA PBEsol give each one's binding energy as the difference of two total energies (ΔSCF), without and with a whole core hole. Its electron leaves the cell, the valence electrons relax, and the atoms and the other core electrons are held. The hole has no spin, and there is no spin–orbit coupling. Such an energy holds a constant of the PAW file, so only its shift is given, from a reference in the same supercell. Our own code aligns each cell with the perfect one by its far atoms' core levels, and takes out the potential of a charged defect's images, as Kumagai and Oba's point charges (Phys. Rev. B 89, 195205) in the crystal's calculated static permittivity. Bader charges are from critic2, with the smooth valence density summed in the whole density's basins, so they can differ from all-electron ones. The warm-ups start from neutral atoms' density, which in a charged cell draws a harmless warning from VASP's mixer (BRMIX).", "definitions": "A positive shift is to a higher binding energy. It's that between two peaks of one sample, with one Fermi level, in the limit of few defects. A defect that moves the Fermi level also moves all the peaks together, which isn't counted. A charged defect's own potential is counted, with no screening by free carriers or by a nearby defect of the other sign. The initial-state part is from the Kohn–Sham core level in the ground state, and the screening part is the rest, which is negative where the electrons screen the hole better than at the reference. The final state is the one that an SCF with a closed shell reached, and there are no satellites, widths or intensities. Few atoms lie beside a dilute defect, so a shift doesn't show that its peak could be seen. A small v is a vacancy.", "lab_check": "This method missed its lab check, whose mark was a mean miss of 25%. On 36 shifts of a host's atom with one or two known bonds changed, r²SCAN's mean miss was 0.63 eV, or 56% of the measured shifts' mean size (59% in HSE06 and 52% in PBEsol). Of the 34 that were measured at 0.3 eV or more, it gave 33 the right sign and 1 almost no shift, but it gave the smaller shift of Si–H in silicon the wrong sign. All are lines of O, C, Si, Ge or As, so no metal's line was checked, and none was measured at a lone defect in a bulk crystal. They are of the same bond at a surface, at an interface or in a film, where its strain, screening and charge differ. Our shift was too large in 13 of the 14 where our defect was charged (mostly O–H), and too small in 15 of the 22 where it was neutral. On 6 shifts between two forms of a guest, mostly in heavily doped or implanted samples, r²SCAN's mean miss was 2.55 eV (89%), with every sign right. Most of that miss is from two shifts in SiO₂ between forms of opposite charge, which it made about 2.5 times too large.", "known_error": "In our tests in r²SCAN, a cell about twice as large moved 35 shifts at 16 charged defects by a mean 0.02 eV (1.5% of their mean size) and at most 0.08, and 12 shifts at 6 neutral ones by a mean 0.04 eV (6%) and at most 0.15, at a deep defect in silicon. A cutoff of 600 eV with harder PAW files for the light elements moved 20 shifts by a mean 0.01 eV (0.7%). Like atoms' core levels in the perfect cells differ by up to 0.04 eV, and mostly by under 0.01, so a shift of under 0.1 eV means little. Searching 61 defects again, with three times the random moves, found a lower state at 7 of their 183 stable charges (4%).", "notes": ["In our test on one pair of gas molecules, the frozen core of this PAW file for B made the B 1s shift 7% larger than all-electron ΔSCF's in PySCF."], "lines": [{"line": "O 1s", "atom": "O1", "which": "the defect's own O", "neighbours_in_r²SCAN": "2 B at 1.39 Å", "Bader_charge_in_r²SCAN_e": -1.57, "against": "the line of O_N(+1) in the same crystal", "shift_eV": {"r²SCAN": -4.18, "HSE06": -4.28, "PBEsol": -4.08}, "agreement_between_methods": "The three methods agree on the sign. They span 0.20 eV, or 5% of their mean size.", "parts_in_r²SCAN_eV": {"initial_state": -4.05, "screening": -0.13}, "alignment_and_images_included_in_r²SCAN_eV": -0.7, "reference_sites_in_r²SCAN": [{"neighbours": "3 B at 1.49 Å", "Bader_charge_e": -1.62}]}, {"line": "C 1s", "atom": "C2", "which": "the defect's own C", "neighbours_in_r²SCAN": "2 N at 1.40 Å", "Bader_charge_in_r²SCAN_e": 0.87, "against": "the line of C_N(-1) in the same crystal", "shift_eV": {"r²SCAN": 5.9, "HSE06": 6.19, "PBEsol": 5.54}, "agreement_between_methods": "The three methods agree on the sign. They span 0.65 eV, or 11% of their mean size.", "parts_in_r²SCAN_eV": {"initial_state": 5.93, "screening": -0.03}, "alignment_and_images_included_in_r²SCAN_eV": 0.68, "reference_sites_in_r²SCAN": [{"neighbours": "3 B at 1.46 Å", "Bader_charge_e": -2.5}]}, {"line": "B 1s", "atom": "B3", "which": "the B whose bonds the defect changes most, or one of several such, which is on or near a site of its own, 1.4 Å from the nearest part of the defect", "neighbours_in_r²SCAN": "1 O at 1.39 Å and 2 N at 1.44 to 1.46 Å", "Bader_charge_in_r²SCAN_e": 2.27, "against": "the line of B in the perfect crystal", "shift_eV": {"r²SCAN": 0.88, "HSE06": 0.87, "PBEsol": 0.83}, "agreement_between_methods": "The three methods agree on the sign. They span 0.05 eV, or 6% of their mean size.", "parts_in_r²SCAN_eV": {"initial_state": 0.74, "screening": 0.14}, "alignment_and_images_included_in_r²SCAN_eV": -0.01, "reference_sites_in_r²SCAN": [{"neighbours": "3 N at 1.45 Å", "Bader_charge_e": 2.22}]}], "structure_in_r²SCAN": {"shape": "One O lies 0.73 Å from a 3-fold site of N, with 2 B at 1.39 Å. One C lies 0.60 Å from a 3-fold site of B, with 2 N at 1.40 Å. Those two atoms are 2.23 Å apart.", "largest_force_eV_per_Å": 0.02, "triplet_above_the_closed_shell_at_this_structure_and_k_point_eV": 1.35, "nearest_and_most_shifted_atoms": {"columns": "atom, x, y and z (Å from the defect's middle), Bader charge (e), and initial-state shift (eV; B 1s, C 1s, N 1s and O 1s) from its own site in the perfect crystal, or for one of the defect's own atoms from its reference", "rows": ["O1 -0.792 -0.465 -0.633 -1.57 -4.05", "C2 0.792 0.466 0.634 +0.87 +5.93", "B3 -1.855 0.322 -0.213 +2.27 +0.74", "B4 -0.648 -1.782 -0.216 +2.27 +0.73", "N5 1.937 -0.234 0.225 -1.93 +0.79", "N6 0.765 1.809 0.228 -1.93 +0.77", "N7 -3.106 -0.361 -0.026 -2.22 -0.03", "N8 -1.860 -2.530 -0.033 -2.22 -0.03", "B9 -0.528 2.503 0.107 +2.21 +0.45", "B10 3.212 0.445 0.063 +2.21 +0.08", "B11 1.895 -1.705 0.108 +2.22 +0.47", "B12 1.985 2.580 0.064 +2.21 +0.08", "N13 0.641 -2.432 -0.027 -2.21 +0.28", "N14 -1.776 1.768 -0.031 -2.21 +0.28", "B15 -0.545 -0.329 -3.342 +2.23 -0.02", "B16 -3.109 -1.806 -0.014 +2.22 +0.00"]}, "references": {"C_N(-1)": "One C lies on a 3-fold site of N, with 3 B at 1.46 Å.", "O_N(+1)": "One O lies on a 3-fold site of N, with 3 B at 1.49 Å."}, "primitive_cell_Å": ["2.5040 0.0000 0.0000", "-1.2520 2.1685 0.0000", "0.0000 0.0000 6.6610"], "supercell_matrix": [[-2, 3, -1], [-2, 3, 1], [5, 3, -1]], "nearest_image_Å": 12.8}, "run_times": ["r²SCAN relaxation in VASP, with core levels and a triplet's single point, 3 runs (168 atoms): 270 to 514 s each on 16 vCPUs (AMD EPYC).", "r²SCAN relaxation of the perfect cell in VASP, with core levels (168 atoms): 107 s on 16 vCPUs (AMD EPYC).", "r²SCAN single point in VASP, and its Bader charges in critic2, 4 runs (168 atoms): 149 to 213 s each on 16 vCPUs (AMD EPYC).", "r²SCAN single points without a core hole and with each, in VASP, from a semilocal warm-up, 5 runs (168 atoms): 296 to 605 s each on 16 vCPUs (AMD EPYC, Intel Xeon).", "HSE06 single point without a core hole, in VASP, from a semilocal warm-up, 4 runs (168 atoms): 381 to 569 s each on 16 vCPUs (AMD EPYC, Intel Xeon).", "HSE06 single point with a core hole, in VASP, from a semilocal warm-up, 7 runs (168 atoms): 300 to 470 s each on 16 vCPUs (AMD EPYC, Intel Xeon).", "PBEsol single points without a core hole and with each, in VASP, from a semilocal warm-up, 5 runs (168 atoms): 116 to 517 s each on 16 vCPUs (AMD EPYC).", "PBEsol single point without a core hole, in VASP, from a semilocal warm-up (168 atoms): 57 s on 16 vCPUs (AMD EPYC)."]}